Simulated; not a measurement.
{"material": "Al₀.₃₁₂₅Ga₀.₆₈₇₅N/Al₀.₄₃₇₅Ga₀.₅₆₂₅N on GaN(0001)", "family": "junctions of wurtzite nitrides and oxides", "design": {"substrate": "GaN", "face": "0001", "first": "Al0.3125Ga0.6875N", "second": "Al0.4375Ga0.5625N"}, "junction": "Al₀.₃₁₂₅Ga₀.₆₈₇₅N/Al₀.₄₃₇₅Ga₀.₅₆₂₅N on GaN(0001)", "substrate": "GaN", "face": "0001", "method": "VASP. Each layer is strained to the substrate's lattice and relaxed in r²SCAN+rVV10. Its band edges are HSE06's, plus the shift that spin–orbit coupling gives the valence edge in r²SCAN. A superlattice of the two, relaxed in r²SCAN, lines them up. An alloy's conduction edge is the centre of its lowest unfolded valley.", "check_against_measurements": {"summary": "Against ten measured wurtzite junctions, all with GaN or ZnO as one side, changes in the barrier for holes were worse than predicting none. That comes from ScAlN on GaN, which missed a second-hand value (Jin et al., 2020, as quoted by Lonergan et al., 2026) by 0.79 eV. Our DFT code gives the same barrier within 0.01, and the cause is unchecked. Scandium was left out of these rules after that was seen. The other nine missed by 0.07 on average, where their measured barriers average only 0.11 and none is over 0.25, so they miss the bar too. Of four barriers for electrons, two came out at about half the measured value, and one at over twice it. Larger barriers are unchecked, and the gaps weren't scored.", "properties": {"barrier for electrons": {"bar": "missed, with only four measured junctions against the six needed, which were 0.18 eV off on barriers that average 0.33", "least_change_taken_as_resolved": "0.35 eV"}, "barrier for holes": {"bar": "missed, with an error in a change of 0.25 eV, or 0.09 without one junction with scandium, where predicting no change has 0.17 and the bar is half of that", "least_change_taken_as_resolved": "0.35 eV"}}, "failed": {"barrier for holes, counting one junction with scandium, which was then left out of the family": "an error in a change of 0.25 eV, against a bar of 0.09 and 0.17 for predicting no change"}}, "limits": "The atoms are at rest and the interfaces abrupt. Each layer is taken as coherent and uniform, whether or not it could be grown so. This method's gaps are mostly too small, by up to about 0.3 eV in cubic III–V compounds, 0.5 in cubic II–VI ones and 0.9 in ZnO, so it can close a narrow gap that is really open. On this polar face the layers' polarisation gives them fields. The barriers are the steps at the interfaces, without those. An alloy's small cell can split its top valence bands without any strain, which lifts its valence edge. The small cell also mixes the valleys, so the conduction edge can lie 0.3 eV above the cell's lowest level, and is then uncertain by about 0.1. The line-up is the mean over two cuts of the alloy's cell, of which the first is shown.", "definition": "A barrier is the step in energy that a carrier meets in passing from the first layer into the second, as the mean of the superlattice's two interfaces. For electrons it is the second layer's conduction edge less the first's, and for holes the first layer's valence edge less the second's.", "barriers_eV": {"HSE06": {"electrons": 0.167, "holes": 0.039}, "HSE06 with spin–orbit coupling": {"electrons": 0.167, "holes": 0.041}}, "alignment_as_calculated": "of type I, with both carriers in the first layer, though its smaller barrier is near enough to zero for the method's error to change the type", "fields_along_0001_in_the_superlattices_layers_MV_per_cm": [-1.0, 0.5], "first_layer": {"material": "Al0.3125Ga0.6875N", "cell": "one special quasirandom structure of 32 atoms", "unstrained_a_by_Vegards_law_A": 3.157, "mean_strain_in_plane_percent": 0.79, "strain_along_growth_axis_percent": -0.25, "mean_tensile_stress_in_plane_GPa": 3.8, "mean_bond_lengths_A": {"Al–N": 1.904, "Ga–N": 1.953}, "band_gap_eV": {"HSE06": 3.796, "HSE06 with spin–orbit coupling": 3.795}, "HSE06_valleys_above_conduction_edge_eV": {"Γ": [0.0], "U": [1.82, 1.82, 1.81], "K": [2.54], "M": [2.58, 2.58, 2.59]}, "r2SCAN_splitting_of_top_two_valence_bands_by_strain_and_the_cells_low_symmetry_eV": 0.028, "structure_before_relaxing": {"cell_A": [[6.364, 0.0, 0.0], [-3.182, 5.511, 0.0], [0.0, 0.0, 10.182]], "symbols": ["Al", "N", "Ga", "N", "Al", "N", "Ga", "N", "Al", "N", "Ga", "N", "Ga", "N", "Ga", "N", "Ga", "N", "Al", "N", "Ga", "N", "Ga", "N", "Al", "N", "Ga", "N", "Ga", "N", "Ga", "N"], "positions_A": [[0.0, 1.837, 1.273], [0.0, 1.837, 3.182], [1.591, 0.919, 3.818], [1.591, 0.919, 0.636], [0.0, 1.837, 6.364], [0.0, 1.837, 8.273], [1.591, 0.919, 8.909], [1.591, 0.919, 5.727], [-1.591, 4.593, 1.273], [-1.591, 4.593, 3.182], [0.0, 3.674, 3.818], [0.0, 3.674, 0.636], [-1.591, 4.593, 6.364], [-1.591, 4.593, 8.273], [0.0, 3.674, 8.909], [0.0, 3.674, 5.727], [3.182, 1.837, 1.273], [3.182, 1.837, 3.182], [4.773, 0.919, 3.818], [4.773, 0.919, 0.636], [3.182, 1.837, 6.364], [3.182, 1.837, 8.273], [4.773, 0.919, 8.909], [4.773, 0.919, 5.727], [1.591, 4.593, 1.273], [1.591, 4.593, 3.182], [3.182, 3.674, 3.818], [3.182, 3.674, 0.636], [1.591, 4.593, 6.364], [1.591, 4.593, 8.273], [3.182, 3.674, 8.909], [3.182, 3.674, 5.727]]}, "structure_after_relaxing": {"cell_A": [[6.364, 0.0, 0.0], [-3.182, 5.511, 0.0], [0.0, 0.0, 10.204]], "symbols": ["Al", "N", "Ga", "N", "Al", "N", "Ga", "N", "Al", "N", "Ga", "N", "Ga", "N", "Ga", "N", "Ga", "N", "Al", "N", "Ga", "N", "Ga", "N", "Al", "N", "Ga", "N", "Ga", "N", "Ga", "N"], "positions_A": [[-0.003, 1.836, 1.273], [-0.037, 1.817, 3.164], [1.582, 0.918, 3.806], [1.553, 0.902, 0.685], [-0.005, 1.835, 6.351], [-0.003, 1.839, 8.25], [1.581, 0.923, 8.928], [1.556, 0.937, 5.763], [-1.589, 4.593, 1.259], [-1.589, 4.595, 3.149], [-0.0, 3.672, 3.796], [0.002, 3.67, 0.707], [-1.587, 4.592, 6.366], [-1.588, 4.591, 8.317], [0.002, 3.665, 8.939], [0.001, 3.634, 5.753], [3.185, 1.833, 1.273], [3.216, 1.814, 3.225], [4.781, 0.917, 3.802], [4.812, 0.899, 0.68], [3.189, 1.832, 6.354], [3.184, 1.836, 8.313], [4.782, 0.921, 8.93], [4.812, 0.937, 5.706], [1.589, 4.596, 1.271], [1.587, 4.636, 3.169], [3.181, 3.681, 3.795], [3.179, 3.713, 0.695], [1.589, 4.599, 6.356], [1.588, 4.593, 8.307], [3.18, 3.676, 8.939], [3.183, 3.677, 5.742]]}}, "second_layer": {"material": "Al0.4375Ga0.5625N", "cell": "one special quasirandom structure of 32 atoms", "unstrained_a_by_Vegards_law_A": 3.147, "mean_strain_in_plane_percent": 1.11, "strain_along_growth_axis_percent": -0.41, "mean_tensile_stress_in_plane_GPa": 5.3, "mean_bond_lengths_A": {"Al–N": 1.905, "Ga–N": 1.956}, "band_gap_eV": {"HSE06": 4.002, "HSE06 with spin–orbit coupling": 4.003}, "HSE06_valleys_above_conduction_edge_eV": {"Γ": [0.0], "U": [1.68, 1.68, 1.68], "M": [2.38, 2.34, 2.36], "K": [2.34]}, "r2SCAN_splitting_of_top_two_valence_bands_by_strain_and_the_cells_low_symmetry_eV": 0.102, "structure_before_relaxing": {"cell_A": [[6.364, 0.0, 0.0], [-3.182, 5.511, 0.0], [0.0, 0.0, 10.111]], "symbols": ["Al", "N", "Al", "N", "Ga", "N", "Ga", "N", "Al", "N", "Al", "N", "Ga", "N", "Ga", "N", "Ga", "N", "Ga", "N", "Al", "N", "Ga", "N", "Ga", "N", "Al", "N", "Ga", "N", "Al", "N"], "positions_A": [[0.0, 1.837, 1.264], [0.0, 1.837, 3.16], [1.591, 0.919, 3.792], [1.591, 0.919, 0.632], [0.0, 1.837, 6.319], [0.0, 1.837, 8.215], [1.591, 0.919, 8.847], [1.591, 0.919, 5.687], [-1.591, 4.593, 1.264], [-1.591, 4.593, 3.16], [0.0, 3.674, 3.792], [0.0, 3.674, 0.632], [-1.591, 4.593, 6.319], [-1.591, 4.593, 8.215], [0.0, 3.674, 8.847], [0.0, 3.674, 5.687], [3.182, 1.837, 1.264], [3.182, 1.837, 3.16], [4.773, 0.919, 3.792], [4.773, 0.919, 0.632], [3.182, 1.837, 6.319], [3.182, 1.837, 8.215], [4.773, 0.919, 8.847], [4.773, 0.919, 5.687], [1.591, 4.593, 1.264], [1.591, 4.593, 3.16], [3.182, 3.674, 3.792], [3.182, 3.674, 0.632], [1.591, 4.593, 6.319], [1.591, 4.593, 8.215], [3.182, 3.674, 8.847], [3.182, 3.674, 5.687]]}, "structure_after_relaxing": {"cell_A": [[6.364, 0.0, 0.0], [-3.182, 5.511, 0.0], [0.0, 0.0, 10.137]], "symbols": ["Al", "N", "Al", "N", "Ga", "N", "Ga", "N", "Al", "N", "Al", "N", "Ga", "N", "Ga", "N", "Ga", "N", "Ga", "N", "Al", "N", "Ga", "N", "Ga", "N", "Al", "N", "Ga", "N", "Al", "N"], "positions_A": [[0.004, 1.837, 1.272], [0.036, 1.854, 3.171], [1.59, 0.916, 3.771], [1.558, 0.897, 0.693], [0.008, 1.84, 6.3], [0.004, 1.841, 8.246], [1.594, 0.918, 8.867], [1.627, 0.935, 5.672], [-1.596, 4.592, 1.271], [-1.597, 4.593, 3.182], [-0.005, 3.673, 3.758], [-0.037, 3.655, 0.704], [-1.592, 4.592, 6.301], [-1.624, 4.574, 8.258], [-0.006, 3.675, 8.879], [-0.002, 3.676, 5.651], [3.18, 1.845, 1.264], [3.147, 1.861, 3.213], [4.774, 0.922, 3.787], [4.807, 0.941, 0.676], [3.174, 1.842, 6.308], [3.175, 1.878, 8.216], [4.767, 0.924, 8.853], [4.738, 0.937, 5.739], [1.601, 4.588, 1.263], [1.597, 4.553, 3.218], [3.188, 3.675, 3.786], [3.222, 3.694, 0.616], [1.592, 4.583, 6.311], [1.621, 4.569, 8.273], [3.185, 3.67, 8.855], [3.184, 3.634, 5.678]]}}, "superlattice_before_relaxing": {"cell_A": [[6.364, 0.0, 0.0], [-3.182, 5.511, 0.0], [0.0, 0.0, 30.511]], "symbols": ["Al", "N", "Ga", "N", "Al", "N", "Ga", "N", "Al", "N", "Ga", "N", "Ga", "N", "Ga", "N", "Ga", "N", "Al", "N", "Ga", "N", "Ga", "N", "Al", "N", "Ga", "N", "Ga", "N", "Ga", "N", "Al", "N", "Ga", "N", "Al", "N", "Ga", "N", "Ga", "N", "Al", "N", "Al", "N", "Ga", "N", "Al", "N", "Al", "N", "Ga", "N", "Ga", "N", "Al", "N", "Al", "N", "Ga", "N", "Ga", "N", "Ga", "N", "Ga", "N", "Al", "N", "Ga", "N", "Ga", "N", "Al", "N", "Ga", "N", "Al", "N", "Al", "N", "Al", "N", "Al", "N", "Al", "N", "Ga", "N", "Ga", "N", "Ga", "N", "Al", "N"], "positions_A": [[-0.003, 1.836, 1.273], [-0.037, 1.817, 3.164], [1.582, 0.918, 3.806], [1.553, 0.902, 0.685], [-0.005, 1.835, 6.351], [-0.003, 1.839, 8.25], [1.581, 0.923, 8.928], [1.556, 0.937, 5.763], [-1.589, 4.593, 1.259], [-1.589, 4.595, 3.149], [-0.0, 3.672, 3.796], [0.002, 3.67, 0.707], [-1.587, 4.592, 6.366], [-1.588, 4.591, 8.317], [0.002, 3.665, 8.939], [0.001, 3.634, 5.753], [3.185, 1.833, 1.273], [3.216, 1.814, 3.225], [4.781, 0.917, 3.802], [4.812, 0.899, 0.68], [3.189, 1.832, 6.354], [3.184, 1.836, 8.313], [4.782, 0.921, 8.93], [4.812, 0.937, 5.706], [1.589, 4.596, 1.271], [1.587, 4.636, 3.169], [3.181, 3.681, 3.795], [3.179, 3.713, 0.695], [1.589, 4.599, 6.356], [1.588, 4.593, 8.307], [3.18, 3.676, 8.939], [3.183, 3.677, 5.742], [-0.003, 1.836, 11.477], [-0.037, 1.817, 13.369], [1.582, 0.918, 14.011], [1.553, 0.902, 10.889], [-1.589, 4.593, 11.464], [-1.589, 4.595, 13.353], [-0.0, 3.672, 14.0], [0.002, 3.67, 10.911], [3.185, 1.833, 11.477], [3.216, 1.814, 13.429], [4.781, 0.917, 14.006], [4.812, 0.899, 10.884], [1.589, 4.596, 11.475], [1.587, 4.636, 13.373], [3.181, 3.681, 13.999], [3.179, 3.713, 10.899], [0.004, 1.837, 16.578], [0.036, 1.854, 18.477], [1.59, 0.916, 19.077], [1.558, 0.897, 15.999], [0.008, 1.84, 21.606], [0.004, 1.841, 23.552], [1.594, 0.918, 24.173], [1.627, 0.935, 20.978], [-1.596, 4.592, 16.578], [-1.597, 4.593, 18.488], [-0.005, 3.673, 19.064], [-0.037, 3.655, 16.01], [-1.592, 4.592, 21.607], [-1.624, 4.574, 23.564], [-0.006, 3.675, 24.185], [-0.002, 3.676, 20.957], [3.18, 1.845, 16.571], [3.147, 1.861, 18.519], [4.774, 0.922, 19.093], [4.807, 0.941, 15.982], [3.174, 1.842, 21.614], [3.175, 1.878, 23.523], [4.767, 0.924, 24.159], [4.738, 0.937, 21.045], [1.601, 4.588, 16.569], [1.597, 4.553, 18.524], [3.188, 3.675, 19.092], [3.222, 3.694, 15.922], [1.592, 4.583, 21.617], [1.621, 4.569, 23.58], [3.185, 3.67, 24.161], [3.184, 3.634, 20.984], [0.004, 1.837, 26.715], [0.036, 1.854, 28.614], [1.59, 0.916, 29.214], [1.558, 0.897, 26.135], [-1.596, 4.592, 26.714], [-1.597, 4.593, 28.625], [-0.005, 3.673, 29.2], [-0.037, 3.655, 26.146], [3.18, 1.845, 26.707], [3.147, 1.861, 28.655], [4.774, 0.922, 29.229], [4.807, 0.941, 26.119], [1.601, 4.588, 26.705], [1.597, 4.553, 28.66], [3.188, 3.675, 29.228], [3.222, 3.694, 26.058]]}, "superlattice_after_relaxing": {"cell_A": [[6.364, 0.0, 0.0], [-3.182, 5.511, 0.0], [0.0, 0.0, 30.511]], "symbols": ["Al", "N", "Ga", "N", "Al", "N", "Ga", "N", "Al", "N", "Ga", "N", "Ga", "N", "Ga", "N", "Ga", "N", "Al", "N", "Ga", "N", "Ga", "N", "Al", "N", "Ga", "N", "Ga", "N", "Ga", "N", "Al", "N", "Ga", "N", "Al", "N", "Ga", "N", "Ga", "N", "Al", "N", "Al", "N", "Ga", "N", "Al", "N", "Al", "N", "Ga", "N", "Ga", "N", "Al", "N", "Al", "N", "Ga", "N", "Ga", "N", "Ga", "N", "Ga", "N", "Al", "N", "Ga", "N", "Ga", "N", "Al", "N", "Ga", "N", "Al", "N", "Al", "N", "Al", "N", "Al", "N", "Al", "N", "Ga", "N", "Ga", "N", "Ga", "N", "Al", "N"], "positions_A": [[0.003, 1.84, 1.24], [-0.032, 1.818, 3.138], [1.582, 0.917, 3.785], [1.553, 0.899, 0.63], [-0.005, 1.835, 6.337], [-0.004, 1.838, 8.243], [1.582, 0.923, 8.925], [1.556, 0.936, 5.748], [-1.589, 4.594, 1.225], [-1.587, 4.595, 3.121], [0.001, 3.671, 3.773], [-0.001, 3.672, 0.648], [-1.586, 4.592, 6.354], [-1.588, 4.59, 8.312], [0.003, 3.664, 8.934], [0.001, 3.633, 5.738], [3.177, 1.836, 1.247], [3.214, 1.815, 3.203], [4.783, 0.916, 3.772], [4.81, 0.899, 0.685], [3.191, 1.832, 6.338], [3.185, 1.835, 8.306], [4.782, 0.92, 8.93], [4.814, 0.937, 5.684], [1.588, 4.589, 1.241], [1.588, 4.631, 3.144], [3.183, 3.681, 3.772], [3.182, 3.716, 0.644], [1.59, 4.6, 6.34], [1.588, 4.594, 8.3], [3.179, 3.675, 8.935], [3.184, 3.677, 5.726], [-0.002, 1.837, 11.484], [-0.035, 1.818, 13.383], [1.581, 0.911, 14.024], [1.552, 0.903, 10.893], [-1.589, 4.592, 11.463], [-1.588, 4.594, 13.354], [-0.005, 3.673, 14.017], [0.003, 3.669, 10.914], [3.183, 1.833, 11.485], [3.214, 1.814, 13.446], [4.782, 0.916, 14.017], [4.811, 0.898, 10.893], [1.588, 4.594, 11.483], [1.586, 4.633, 13.389], [3.185, 3.683, 14.015], [3.178, 3.712, 10.903], [-0.001, 1.836, 16.565], [0.033, 1.855, 18.47], [1.591, 0.918, 19.075], [1.553, 0.894, 15.99], [0.009, 1.84, 21.615], [0.004, 1.841, 23.565], [1.594, 0.918, 24.19], [1.627, 0.937, 20.98], [-1.589, 4.594, 16.581], [-1.592, 4.594, 18.49], [-0.005, 3.673, 19.068], [-0.038, 3.655, 15.988], [-1.594, 4.593, 21.611], [-1.627, 4.575, 23.573], [-0.008, 3.677, 24.197], [-0.002, 3.675, 20.963], [3.186, 1.835, 16.556], [3.15, 1.857, 18.511], [4.774, 0.923, 19.099], [4.814, 0.938, 15.922], [3.173, 1.843, 21.621], [3.174, 1.88, 23.534], [4.766, 0.925, 24.177], [4.738, 0.938, 21.053], [1.592, 4.597, 16.566], [1.594, 4.557, 18.523], [3.188, 3.674, 19.084], [3.221, 3.7, 15.968], [1.593, 4.583, 21.625], [1.622, 4.57, 23.592], [3.185, 3.671, 24.177], [3.183, 3.633, 20.983], [0.005, 1.842, 26.737], [0.038, 1.861, 28.634], [1.583, 0.915, 29.242], [1.558, 0.897, 26.159], [-1.595, 4.59, 26.738], [-1.593, 4.59, 28.653], [-0.004, 3.671, 29.247], [-0.039, 3.656, 26.161], [3.179, 1.847, 26.738], [3.146, 1.862, 28.696], [4.782, 0.92, 29.252], [4.806, 0.942, 26.142], [1.597, 4.586, 26.728], [1.593, 4.548, 28.685], [3.187, 3.681, 29.261], [3.222, 3.694, 26.08]]}, "run_times": ["r²SCAN+rVV10 relaxation of a strained layer in VASP, 2 runs (32 atoms): 610 to 1,260 s each on 16 vCPUs (AMD EPYC, Intel Xeon).", "r²SCAN and HSE06 levels of a strained layer in VASP, 2 runs (32 atoms): 1,461 to 2,213 s each on 16 vCPUs (AMD EPYC).", "r²SCAN levels of a strained layer, without and with spin–orbit coupling, in VASP, 2 runs (32 atoms): 455 to 656 s each on 16 vCPUs (AMD EPYC, Intel Xeon).", "r²SCAN relaxation of the superlattice in VASP, 2 runs (96 atoms): 1,226 to 1,739 s each on 60 vCPUs (AMD EPYC, Intel Xeon)."]}